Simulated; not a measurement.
{"formula": "AgAuO2", "space_group": "I4_122", "property": "band gap", "method": {"name": "HSE06, without phonons or spin–orbit coupling, but for the values that name the coupling", "program": "dft", "known_error": "In our one test on a compound with trivalent Cu, Ag or Au, the mixed-valent AgO, HSE06's gap was a few tenths of an eV narrower than the measured one, though it often overstates other metals' gaps between d levels."}, "notes": ["HSE06's band edges were sought on its k-mesh, at points where the ground state's bands lie at or near their edges, and where its own levels pointed to a narrower gap. So a place that symmetry doesn't fix is usually taken from those bands, and is only rough.", "The change that spin–orbit coupling makes to the gap is from HSE06 made self-consistent with it.", "Coordinates of k are in the reciprocal axes of the conventional cell.", "The remaining notes are on the crystal's structure and ground state.", "r²SCAN puts Cu's and Ag's filled d levels too high, so such a compound's gap is typically 0.8 to 1.5 eV too narrow, and can close."], "caution": "The crystal's structure or ground state is in some doubt; see the notes after the results.", "values": {"band_gap_eV": 0.57, "gap_type": "indirect", "valence_top_at": "zone-boundary point k = (0.5, 0.5, 0)", "conduction_bottom_at": "near k = (0.59, 0, 0)", "least_direct_gap_eV": 0.96, "least_direct_gap_at": "zone-boundary point k = (0, 0, 1)", "band_gap_with_spin_orbit_eV": 0.5, "least_direct_gap_with_spin_orbit_eV": 0.92}, "structure": {"cell": {"a": 4.728, "c": 10.668}, "sites": [["Ag", "4a", 0, 0, 0], ["Au", "4b", 0, 0, 0.5], ["O", "8f", 0.2848, 0.25, 0.125]], "relaxed_in": "r²SCAN", "starting_structure": "a calculated one from the Materials Project"}, "ground_state": {"method": "r²SCAN", "program": "dft", "energy_above_hull_meV_per_atom": 71, "band_gap_eV": 0.0, "band_gap_with_spin_orbit_eV": 0.0, "magnetic_order": "none"}, "notes_on_the_results": {"notes": ["The structure was relaxed as a metal's, since r²SCAN leaves it no gap.", "In hindsight, the test on AgO probably shows no error of HSE06's.", "The remaining notes are on the crystal's structure and ground state.", "The crystal lies 71 meV per atom above another structure of this formula, one from the Materials Project in space group P2_1/c."]}, "run_times": {"this_property": ["HSE06 single point with band energies, 2 runs (8 atoms, 147 k-points): 18 s (bands at 3 k-points) and 19 s (bands at 8 k-points) on 16 vCPUs (AMD EPYC).", "HSE06 single point (8 atoms, 147 k-points): 27 s on 16 vCPUs (Intel Xeon).", "HSE06+SOC single point with band energies, 4 runs (8 atoms, 147 k-points): from 2.7 min (bands at 11 k-points) to 8.0 min (bands at 12 k-points) on 16 vCPUs, summing to 19 min.", "Together these used 5.4 vCPU-hours."]}}